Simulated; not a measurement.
{"formula": "TiSi", "space_group": "Cmcm", "property": "relaxed structure and formation energy", "method": {"name": "r²SCAN", "program": "dft", "known_error": "On alloys and other crystals with few anions or none in our tests, it missed measured formation enthalpies by 0.05 eV per atom and volumes by 1.5% on average. Its competing phases and elements may have used one too. Put on one zero, their energies agreed within 0.13 meV per atom in nine of ten, but about one magnetic run in fifty ended in another state."}, "notes": ["A learned potential took the relaxation's first steps, and DFT finished it. No distortion of lower symmetry was looked for, except any that an order of spins or orbitals brings, so the crystal may be unstable against one.", "The hull is built from a list of measured and predicted phases of these elements, in the same method. Most of those were relaxed by a learned potential and then loosely by DFT, which in a few left the potential's cell as it was.", "In our tests the cohesive energies of 22 transition metals missed by 0.4 eV per atom on average, and a compound carries its elements' errors in proportion.", "The states at the Fermi level are averaged over about 0.1 eV.", "The formation energy is relative to ω-Ti (lower in r²SCAN than its usual form) and diamond Si.", "The TiSi₂ in the mixture lies 23 meV per atom below its usual form, which is in space group Fddd (COD 1532210)."], "caution": "Some of these results are doubtful; see the notes after them.", "structure": {"cell": {"a": 3.509, "b": 9.358, "c": 3.593}, "sites": [["Ti", "4c", 0, 0.144, 0.25], ["Si", "4c", 0, 0.4171, 0.25]], "relaxed_in": "r²SCAN", "before_relaxation": {"source": "a calculated one from the Alexandria database", "space_group": "Cmcm", "cell": {"a": 3.53, "b": 9.381, "c": 3.597}, "sites": [["Ti", "4c", 0, 0.1437, 0.25], ["Si", "4c", 0, 0.4165, 0.25]]}}, "values": {"formation_energy_eV_per_atom": -0.791, "energy_above_hull_meV_per_atom": 0, "cohesive_energy_eV_per_atom": 5.47, "band_gap_eV": 0.0, "states_at_fermi_level_per_eV_per_atom": 0.31, "unenhanced_sommerfeld_coefficient_mJ_per_K2_per_mol_of_atoms": 0.73, "density_g_per_cm3": 4.27, "volume_Å3_per_atom": 14.75, "magnetic_order": "none", "dimensions_of_bonding": 3, "is_polar": false, "nearest_neighbours_Å": {"Si–Si": 2.37, "Ti–Si": 2.56}, "neighbours": {"Ti": "7 Si (1 at 2.56, 4 at 2.58 and 2 at 2.75 Å) and 6 Ti (4 at 3.20 and 2 at 3.24 Å)", "Si": "2 Si at 2.37 Å and 7 Ti (1 at 2.56, 4 at 2.58 and 2 at 2.75 Å)"}, "lowest_mixture_of_other_formulas": [{"formula": "Ti5Si4", "space_group": "P4_12_12", "share_of_atoms": 0.75, "formation_energy_eV_per_atom": -0.819, "structure_is_from": "the Materials Project"}, {"formula": "TiSi2", "space_group": "Cmcm", "share_of_atoms": 0.25, "formation_energy_eV_per_atom": -0.547, "structure_is_from": "the Materials Project"}], "energy_above_that_mixture_meV_per_atom": -40}, "measured": ["Measured on TiSi (Pnma): band gap 0 eV (metallic, no gap).", "Measured on TiSi (orthorhombic, Pnma): density 4.34 g/cm³ (printed as specific gravity).", "Measured on TiSi (orthorhombic, Pnma): density 4.32 g/cm³ (theoretical density).", "Measured on TiSi (Pnma): density 4.21 g/cm³ (X-ray).", "Measured on TiSi (Pnma): formation enthalpy -159 kJ/mol.", "Measured on TiSi (Pnma): formation enthalpy -143 kJ/mol (mass spectrometry).", "Measured on TiSi (Pnma): formation enthalpy -0.752 eV/atom (direct reaction calorimetry)."], "notes_on_the_results": {"notes": ["Another structure of this formula, one from the Materials Project in space group Pnma, lies 5 meV per atom below the crystal, which counts as a tie, and has nearly the same volume.", "No lower state came from starting with parallel spins."]}, "run_times": {"relaxation_and_ground_state": ["The learned potential PET-MAD, first guess at the structure, which DFT may not use (4 atoms): 11 s on 4 vCPUs (Intel Xeon).", "r²SCAN single point, 4 runs (4 atoms): from 6 s (160 k-points, spin-polarised) to 6 s (560 k-points, spin-polarised, light settings) on 4 vCPUs (AMD EPYC), summing to 24 s.", "r²SCAN relaxation (4 atoms, 672 k-points, 5 steps): 7 s on 4 vCPUs (AMD EPYC).", "r²SCAN relaxation (4 atoms, 3,528 k-points, 5 steps): 11 s on 16 vCPUs (AMD EPYC).", "r²SCAN single point with band energies (4 atoms, 864 k-points, bands at 568 k-points): 11 s on 4 vCPUs (AMD EPYC).", "Together these used 6.5 vCPU-minutes."]}}